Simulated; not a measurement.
{"formula": "KPbSnCl5", "space_group": "C2/c", "property": "Bader charges", "method": {"name": "r²SCAN+rVV10, with Bader's analysis of the density", "program": "our DFT code", "known_error": "In our tests on over 100 crystals, our DFT code's and VASP's mean charges of an element differed by 0.01 e in the median, and by about 0.3 e at most, in perchlorates, where our DFT code's match a calculation with all the electrons."}, "notes": ["A Bader charge is not an oxidation state: in a salt it's usually smaller, and in an alloy it also counts how the atoms share the space.", "Our own script averages the atoms' charges, and gives any maximum of the density on a bond between two like atoms of a non-metal or metalloid to those atoms.", "The values leave out spin–orbit coupling.", "The remaining notes are on the crystal's structure and ground state.", "Without spin–orbit coupling, the gap in r²SCAN+rVV10 of a halide of Tl or Pb is typically about 10% too narrow.", "With spin–orbit coupling a gap in r²SCAN+rVV10 is usually too narrow, so it needn't be nearer the real one than the gap without."], "structure": {"cell": {"a": 10.243, "b": 11.206, "c": 9.764, "beta": 113.04}, "sites": [["K", "4e", 0, 0.0862, 0.25], ["Pb", "4c", 0.25, 0.25, 0], ["Sn", "4e", 0, 0.503, 0.25], ["Cl", "4e", 0, 0.8114, 0.25], ["Cl", "8f", 0.0172, 0.3356, 0.077], ["Cl", "8f", 0.206, 0.011, 0.0882]], "relaxed_in": "r²SCAN+rVV10", "starting_structure": "a calculated one from the Alexandria database"}, "values": {"mean_charges_e": {"K": 0.88, "Pb": 1.32, "Sn": 1.3, "Cl": -0.7}, "mean_basin_volumes_Å3": {"K": 22.1, "Pb": 24.5, "Sn": 24.0, "Cl": 34.1}}, "ground_state": {"method": "r²SCAN+rVV10", "program": "our DFT code", "energy_above_hull_meV_per_atom": 89, "magnetic_order": "none"}, "notes_on_the_results": {"notes": ["The basins leave out 7% of the cell, where the density is under 0.001 electrons per bohr³."]}, "run_times": {"this_property": ["Our DFT code, r²SCAN+rVV10 single point with Bader charges (16 atoms, 96 k-points): 16 s on 16 vCPUs (Intel Xeon)."]}}